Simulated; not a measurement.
{"reaction": "AlMe2(NC4H8) → AlMe2 + NC4H8", "what": "Loss of NC4H8 from dimethyl(pyrrolidino)aluminium as a radical, in the gas", "ligands": {"Me": "methyl", "NC4H8": "pyrrolidino"}, "about": "Each species is calculated as one uncharged molecule in vacuum, in its lowest form found, whatever its form in a real solid, liquid or vapour. Molecules are chosen to fill series, and some have never been made.", "series": ["Loss of NC4H8 from MMe2(NC4H8) as a radical, in the gas", "Loss of X from AlMe2X as a radical, in the gas"], "method": {"program": "The DFT code, in Gaussian basis sets, with all electrons and scalar relativity (X2C).", "structures": "Shapes, conformers and spins were searched with the learned potential OrbMol-v2. The lowest few of each spin were then relaxed in PBE0-D3(BJ), which also gave the harmonic vibrations. That used x2c-TZVPPall on C and H, and the energies' basis on other atoms.", "energies": "Single points on those structures, each with a search for lower electronic states, in x2c-TZVPPall (quadruple zeta from K on) with added diffuse functions, and with no counterpoise correction. Open shells are unrestricted, and so is a singlet where that lowers it. Each species has the spin that is lowest in ωB97M-V, which is the main method. ωB97M(2) is a double hybrid.", "CCSD(T)": "On restricted Hartree–Fock orbitals, in x2c-TZVPPall, plus MP2's change on going to x2c-QZVPPall with added diffuse functions. Hf to Hg instead have cc-pwCVTZ-PP and cc-pwCVQZ-PP, with core potentials. The valence is correlated, with any shells just under it, and the rest is frozen. It isn't extrapolated to a complete basis.", "thermal_terms": "An ideal gas at 1 bar, of rigid rotors with PBE0-D3(BJ)'s unscaled harmonic vibrations. The entropy of modes under about 100 cm⁻¹ is damped by Grimme's formula. Only one conformer counts, so entropies and free energies of floppy molecules are rough. All the methods share these terms, and the spin–orbit shift.", "charges_and_bond_orders": "Intrinsic charges and spin populations come from the DFT code's own form of intrinsic atomic orbitals, and bond orders are Wiberg–Mayer indices in similar orbitals.", "spin_orbit_coupling": "Only degenerate radicals' first-order lowering is counted, from their PBE0 orbitals, or for a free atom from the DFT code's built-in PBE atom."}, "check_against_measurements": "This reaction counts as unchecked, as the check had too few cases like it. On 36 measured main-group bond enthalpies (nearly all to H, halogens or alkyls, and none of them to Ga or In), ωB97M-V is off by a mean of 10 kJ/mol (3.1%), and passes the marks that were set beforehand.", "check_of_the_search": "Of 139 random reactions that were searched again, with 2.5 times the effort and other random starts, 0 of 263 species and 2 of 32 saddles came out over 4 kJ/mol lower. The largest fall in a barrier was 41 kJ/mol (13%). The reaction enthalpies moved by a mean of 0.1 kJ/mol (0.04%). That leaves out 1 whose repeat hadn't ended.", "products_less_reactants": {"enthalpy_at_298_K_kJ_per_mol": {"ωB97M-V": 398.7, "PBE0-D3(BJ)": 368.4, "r²SCAN-D4": 360.8, "ωB97M(2)": 399.2, "CCSD(T)": 397.5}, "agreement": "The 5 values agree on its sign. They span 38 kJ/mol, or 10% of ωB97M-V's.", "its_parts_kJ_per_mol": {"ωB97M-V electronic energy": 412.7, "spin–orbit shift": 0.0, "PBE0-D3(BJ) zero-point energy": -14.8, "heating to 298 K": 0.8}, "PBE0-D3(BJ)_entropy_at_298_K_J_per_mol_K": 175, "ωB97M-V_Gibbs_energy_at_1_bar_kJ_per_mol": {"298 K": 347, "500 K": 309, "700 K": 271}, "D3(BJ)_dispersion's_part_of_PBE0's_value_kJ_per_mol": 11.2}, "the_broken_bond_in_PBE0-D3(BJ)": {"ligand": "NC4H8", "distances_Å": {"Al–N": 1.777}, "bond_order": 0.93, "relaxed_force_constant_N_per_m": 374, "ligand's_intrinsic_charge_e": -0.37, "ligand's_Bader_charge_e": -0.8, "electronic_energy_to_part_the_unrelaxed_fragments_kJ_per_mol": 400, "their_relaxation_afterwards_kJ_per_mol": {"the rest": -3, "the ligand": -15}}, "ceilings_on_the_rate": {"method": "A rough ceiling, as no path was searched: the equilibrium constant, times the rate at which the two products would rejoin if every collision of hard spheres 5 Å across did so, and at most kT/h. A barrier to rejoining, a change of spin or the need to line up makes the real rate lower, perhaps by powers of ten. It's the forward rate alone, in the high-pressure limit, so a small molecule at a reactor's pressure can be far slower, and a surface far faster. The rates aren't checked against measurements, and an error of 10 kJ/mol changes one 8-fold at 300 °C. The methods share their entropies, whose error can be tenfold too, and isn't in the spread.", "200 °C": {"log10_of_the_rate_per_s": {"ωB97M-V": -24.8, "PBE0-D3(BJ)": -21.5, "r²SCAN-D4": -20.6, "ωB97M(2)": -24.9, "CCSD(T)": -24.7}, "spread_across_methods_in_powers_of_ten": 4.2, "in_ωB97M-V": {"set_by": "the products' parting", "ΔH_kJ_per_mol": 398, "log10_of_the_prefactor_of_exp(−ΔH/RT)_per_s": 19.1}}, "300 °C": {"log10_of_the_rate_per_s": {"ωB97M-V": -17.1, "PBE0-D3(BJ)": -14.3, "r²SCAN-D4": -13.6, "ωB97M(2)": -17.1, "CCSD(T)": -17.0}, "spread_across_methods_in_powers_of_ten": 3.5, "in_ωB97M-V": {"set_by": "the products' parting", "ΔH_kJ_per_mol": 397, "log10_of_the_prefactor_of_exp(−ΔH/RT)_per_s": 19.1}}, "400 °C": {"log10_of_the_rate_per_s": {"ωB97M-V": -11.7, "PBE0-D3(BJ)": -9.3, "r²SCAN-D4": -8.7, "ωB97M(2)": -11.7, "CCSD(T)": -11.6}, "spread_across_methods_in_powers_of_ten": 3.0, "in_ωB97M-V": {"set_by": "the products' parting", "ΔH_kJ_per_mol": 396, "log10_of_the_prefactor_of_exp(−ΔH/RT)_per_s": 19.0}}}, "species": [{"species": "AlMe2(NC4H8)", "name": "dimethyl(pyrrolidino)aluminium", "formula": "C6H14AlN", "spin": "singlet", "starts_relaxed": {"by the learned potential": 24, "by DFT, until clearly higher": 1}, "in_PBE0-D3(BJ)": {"bonds_to_the_centre": [{"ligand": "Me", "count": 2, "distances_Å": {"Al–C": 1.955}, "bond_order": 0.83, "relaxed_force_constant_N_per_m": 229, "ligand's_intrinsic_charge_e": -0.38}, {"ligand": "NC4H8", "count": 1, "distances_Å": {"Al–N": 1.777}, "bond_order": 0.93, "relaxed_force_constant_N_per_m": 374, "ligand's_intrinsic_charge_e": -0.37}], "angles_degrees": {"C–Al–C": [125], "C–Al–N": [117]}, "centre's_charge_e": {"intrinsic": 1.14, "Bader": 2.33}, "dipole_moment_D": 0.34, "highest_filled_level_eV": -6.16, "orbital_gap_eV": 5.77, "zero_point_energy_kJ_per_mol": 500.0, "entropy_at_298_K_J_per_mol_K": 437, "strongest_harmonic_infrared_bands_[cm⁻¹,km/mol]": [[712, 105], [746, 112], [1096, 120], [2964, 168], [3126, 92]], "atoms_Å": "Al 0.000 0.000 0.000; C -1.077 -1.526 -0.579; H -1.239 -1.512 -1.661; H -2.069 -1.514 -0.115; H -0.611 -2.481 -0.329; C 1.729 -0.115 0.906; H 2.085 -1.144 0.991; H 2.498 0.459 0.381; H 1.672 0.294 1.920; C -1.266 3.674 0.689; C -2.507 3.053 0.017; C -1.931 1.963 -0.899; N -0.651 1.624 -0.313; C -0.086 2.894 0.091; H -1.303 3.533 1.770; H -1.180 4.746 0.503; H -3.091 3.785 -0.542; H -3.167 2.611 0.764; H -1.797 2.371 -1.912; H -2.578 1.088 -0.985; H 0.740 2.762 0.792; H 0.308 3.438 -0.781"}}, {"species": "AlMe2", "name": "dimethylaluminium", "formula": "C2H6Al", "spin": "doublet", "⟨S²⟩_in_ωB97M-V": 0.751, "starts_relaxed": {"by the learned potential": 16, "by DFT, until clearly higher": 1}, "in_PBE0-D3(BJ)": {"bonds_to_the_centre": [{"ligand": "Me", "count": 2, "distances_Å": {"Al–C": 1.969}, "bond_order": 0.87, "relaxed_force_constant_N_per_m": 207, "ligand's_intrinsic_charge_e": -0.38}], "angles_degrees": {"C–Al–C": [118]}, "centre's_charge_e": {"intrinsic": 0.76, "Bader": 1.49}, "centre's_intrinsic_spin_population": 0.82, "dipole_moment_D": 0.43, "highest_filled_level_eV": -4.98, "orbital_gap_eV": 3.22, "zero_point_energy_kJ_per_mol": 182.5, "entropy_at_298_K_J_per_mol_K": 312, "strongest_harmonic_infrared_bands_[cm⁻¹,km/mol]": [[672, 60], [738, 74], [1185, 15], [3021, 20], [3096, 20]], "atoms_Å": "Al 0.000 0.000 0.000; C 1.318 0.238 1.444; H 0.907 0.658 2.362; H 1.767 -0.732 1.685; H 2.128 0.891 1.100; C 0.656 -0.666 -1.733; H 1.182 -1.616 -1.586; H -0.125 -0.820 -2.479; H 1.383 0.043 -2.143"}}, {"species": "NC4H8", "name": "the neutral radical of the pyrrolidino ligand", "formula": "C4H8N", "smiles": "C1CC[N]C1", "spin": "doublet", "⟨S²⟩_in_ωB97M-V": 0.754}], "run_times": ["search over shapes, conformers and spins, with the learned potential OrbMol-v2, 3 runs (9 to 22 atoms): 18 to 94 s each on 4 vCPUs (AMD EPYC).", "PBE0-D3(BJ) relaxations and vibrations, in the DFT code (22 atoms): 148 s on 8 vCPUs (AMD EPYC).", "single points in four functionals, with PBE0's charges and bond orders, in the DFT code (22 atoms): 118 s on 8 vCPUs (AMD EPYC).", "PBE0-D3(BJ) relaxations and vibrations, in the DFT code, 2 runs (9 to 13 atoms): 30 to 39 s each on 4 vCPUs (AMD EPYC).", "single points in four functionals, with PBE0's charges and bond orders, in the DFT code, 2 runs (9 to 13 atoms): 47 to 62 s each on 4 vCPUs (AMD EPYC).", "CCSD(T) in a triple-zeta basis, and MP2 in a quadruple-zeta one, in the DFT code (22 atoms): 160 s on 32 vCPUs (AMD EPYC).", "CCSD(T) in a triple-zeta basis, and MP2 in a quadruple-zeta one, in the DFT code (9 atoms): 18 s on 8 vCPUs (AMD EPYC).", "CCSD(T) in a triple-zeta basis, and MP2 in a quadruple-zeta one, in the DFT code (13 atoms): 80 s on 16 vCPUs (AMD EPYC).", "PBE0-D3(BJ) single points of the two unrelaxed fragments, in the DFT code (9 atoms): 12 s on 4 vCPUs (AMD EPYC)."]}